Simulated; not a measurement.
{"formula": "VIr2Zn2", "space_group": "Cmmm", "property": "electric field gradients and quadrupole couplings", "method": {"name": "r²SCAN", "program": "dft", "known_error": "These runs use the DFT code's usual PAW data, as the ground state did."}, "notes": ["The gradients are for atoms at rest. Vzz is the tensor's principal value of largest size. A coupling is the size of eQVzz/h, for the isotope's tabulated quadrupole moment Q (Stone, IAEA, INDC(NDS)-0833, 2021).", "Spin–orbit coupling is left out, which can move the gradients at and beside Ir. In our tests it moved some heavy elements' by next to nothing, and Bi's in Bi₂Se₃ by over half.", "The gradients are those of the magnetic state, whose order, uneven filling of the orbitals or slight distortion can give a site a gradient or an asymmetry that the structure's symmetry forbids. Where it makes a site's atoms differ, the largest is given. An NQR line leaves out the hyperfine field of that order, which would split it.", "The remaining notes are on the crystal's structure and ground state.", "r²SCAN can give a metal moments that are too large, or that the real one lacks, and can choose the wrong order."], "caution": "Some of these results are doubtful; see the notes after them.", "values": {"sites": {"V": {"Vzz_1e21_V_per_m2": 0.94, "asymmetry": 0.47, "isotope": "51V", "quadrupole_coupling_size_MHz": 1.19, "highest_NQR_line_MHz": 0.249}, "Ir": {"Vzz_1e21_V_per_m2": 15.6, "asymmetry": 0.36, "Vzz_axis": "along b", "isotope": "191Ir", "quadrupole_coupling_size_MHz": 307, "highest_NQR_line_MHz": 157}, "Zn": {"Vzz_1e21_V_per_m2": 1.26, "asymmetry": 0.62, "isotope": "67Zn", "quadrupole_coupling_size_MHz": 3.73, "highest_NQR_line_MHz": 1.05}}}, "structure": {"cell": {"a": 2.799, "b": 18.086, "c": 2.842}, "sites": [["V", "2a", 0, 0, 0], ["Ir", "4j", 0, 0.4082, 0.5], ["Zn", "4i", 0, 0.1886, 0]], "relaxed_in": "r²SCAN", "starting_structure": "a calculated one from the Alexandria database"}, "ground_state": {"method": "r²SCAN", "program": "dft", "energy_above_hull_meV_per_atom": 65, "magnetic_order": "antiferromagnetic", "kind_of_order_is_decided_in_this_method": false}, "notes_on_the_results": {"notes": ["By Löwdin's projections in the DFT code, Ir's d orbitals hold 8.17 electrons, and dxy + dx²−y² − (dxz + dyz)/2 − dz² is −0.11, with z along the axis of Vzz. These counts move charge from anions to cations, so they compare only between sites with like neighbours, and to about 0.03 electron. A positive imbalance makes Vzz more positive, but uneven p orbitals, which aren't counted, often outweigh it.", "The gradient at Ir is less sure than the known error says.", "At V and Zn, a coarser mesh of k-points may change the gradient by up to a quarter, or by 0.04 × 10²¹ V/m² where it is small.", "The remaining notes are on the crystal's structure and ground state.", "The magnetic order is undecided, since the lowest states are too close to rank with confidence."]}, "run_times": {"this_property": ["r²SCAN single point with electric field gradients (10 atoms, 2,880 k-points, spin-polarised): 63 s on 16 vCPUs (Intel Xeon).", "r²SCAN single point with electric field gradients on a coarser k-mesh as a check (10 atoms, 1,368 k-points, spin-polarised): 63 s on 16 vCPUs (Intel Xeon).", "r²SCAN single point (10 atoms, 720 k-points, spin-polarised): 53 s on 16 vCPUs (AMD EPYC).", "Together these used 48 vCPU-minutes."]}}